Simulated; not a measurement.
{"formula": "UZr2S6", "space_group": "P-31m", "property": "effective masses", "method": {"name": "r²SCAN+rVV10 without spin–orbit coupling or phonons, as the bare bands' conductivity masses, averaged over each edge's carriers at 300 K", "program": "The DFT code and BoltzTraP2 26.3.1"}, "notes": ["A carrier's mass is the harmonic mean over directions.", "The distance to the next band is the least at one k-point, among the states within 0.1 eV of the edge.", "The masses are averaged over magnetic domains.", "The moments are held in their order, which a real crystal may have lost at 300 K. Another order, even of nearly the same energy, can halve or double a heavy mass.", "In reality an actinide's 5f bands are much changed by spin–orbit coupling and by correlation, which are left out, so the figures for any edge that is made of them are only a rough guide.", "The remaining notes are on the crystal's structure and ground state.", "A partly filled 5f shell has several states in r²SCAN, and a calculation can end in one that is up to 0.1 eV per atom above the lowest, with another gap and another ranking of the magnetic orders.", "The ground state's moments on uranium are the spins alone, without the orbital moments that spin–orbit coupling brings. The real moments on uranium, and their order, may be quite different, or they may vanish.", "r²SCAN puts the filled 5f levels of uranium too high and the empty ones too low, so the real gap may be much wider than r²SCAN's.", "r²SCAN+rVV10 can choose the wrong magnetic order, or give one to a crystal that really has none."], "caution": "Some of these results are doubtful; see the notes after them.", "values": {"electron_mass_mₑ": 8.6, "electron_masses_by_direction_mₑ": {"in the ab plane": 6.3, "along c": 34}, "electron_density_of_states_mass_mₑ": 8.7, "effective_density_of_conduction_states_at_300_K_per_cm3": 6.5e+20, "distance_to_the_next_conduction_band_of_its_spin_eV": 0.12, "hole_mass_mₑ": 0.97, "hole_masses_by_direction_mₑ": {"in the ab plane": 0.65, "along c": 38}, "hole_density_of_states_mass_mₑ": 2.1, "effective_density_of_valence_states_at_300_K_per_cm3": 7.7e+19, "distance_to_the_next_valence_band_of_its_spin_eV": 0.63}, "structure": {"cell": {"a": 6.59, "c": 5.827}, "sites": [["U", "1a", 0, 0, 0], ["Zr", "2c", "1/3", "2/3", 0], ["S", "6k", 0.3461, 0, 0.2425]], "relaxed_in": "r²SCAN+rVV10", "starting_structure": "a calculated one from the Alexandria database"}, "ground_state": {"method": "r²SCAN+rVV10", "program": "dft", "energy_above_hull_meV_per_atom": 50, "magnetic_order": "antiferromagnetic"}, "notes_on_the_results": {"notes": ["HSE06 puts a band edge in another valley, so the masses may differ from these.", "The gap of these bands, 0.29 eV, is well under HSE06's, 1.68, so their edges may be other states than the real ones, or have other shapes.", "The magnetic cell is twice as large as the crystal's primitive cell. That folds the bands, so the next band can be the same one, brought from another wavevector.", "The remaining notes are on the crystal's structure and ground state.", "In its magnetic order, a distortion strains the crystal by up to 0.4% and shifts atoms by up to 0.03 Å, which is averaged out in the structure that is given."], "on_the_method": {"known_error": "We have no test on magnets or on bands as narrow as its electrons', whose masses depend strongly on the functional, and whose real carriers often hop as small polarons."}}, "run_times": {"this_property": ["r²SCAN+rVV10 single point with band energies, 7 runs (18 atoms, 192 k-points, spin-polarised): from 25 s (bands at 39 k-points) to 3.0 min (bands at 320 k-points) on 16 vCPUs, summing to 10 min.", "BoltzTraP2, band interpolation and Boltzmann transport (18 atoms, 12 bands, 712 irreducible k-points): 26 s on 4 vCPUs (AMD EPYC).", "Together these used 2.8 vCPU-hours."]}}